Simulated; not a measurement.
{"fragment": "CHCCHCHCO", "formula": "C5H3O", "face": "Ir(100)", "about": "Part of a network of reactions for the thermal atomic layer deposition of Ir on itself. The slab was cut from the crystal at rev-vdW-DF2's lattice (a = 3.859 Å), and is 7.7 Å thick, with its lowest 60% of atoms held. In rev-vdW-DF2 its surface energy is 22% above that of the lowest face that was tried, (111). In rev-vdW-DF2's tests of this slab with Cl, CO and an adatom, a finer k-mesh than the energies' moved an energy of adsorption by up to 0.009 eV (0.5%), a wider cell (where the site was the same) by 0.02 eV (0.9%), and more held layers by 0.06 eV (3.3%), where the percentages are of those energies' mean size. This face is as it was cut. A real clean Ir(100) takes on a denser, nearly hexagonal top layer, which many adsorbates undo, and which wasn't calculated.", "method": "Plane-wave PAW DFT. rev-vdW-DF2 made the structures and vibrations, from starts that learned potentials proposed, and r²SCAN+rVV10, optB88-vdW and RPBE are single points on those structures. optB88-vdW is close kin to rev-vdW-DF2, so their agreement shows little, and RPBE has no dispersion, so it binds large fragments too weakly. A star marks what is adsorbed. Each fragment is alone in its cell on a clean face, where a film that grows is crowded and rough. Energies are electronic, with no zero-point energy unless they say so. The slab is Ir80, with its lowest 48 atoms held, in a cell of 1.19 nm² by 25 Å, with a dipole correction. Its k-mesh is 2×2 shifted for structures and 3×3 shifted for energies, which are extrapolated from a Gaussian smearing of 0.2 eV. Each energy had a search for lower electronic states. rev-vdW-DF2's also tested for a magnet, and the other methods have spin only where it found one. Free molecules and solids were relaxed in rev-vdW-DF2 too, in cells and meshes of their own, and each method has one cutoff for them and the slab. Atoms count as bonded within 1.22 times the sum of their covalent radii plus 0.1 Å, and hollows of different stacking aren't told apart. Wavenumbers are with the slab held still, so by the reduced mass the stretch of a bond to one of its atoms is too low, by up to about half where that atom is much the lighter.", "search": "The learned potential PET-MAD relaxed 112 starts, which were made by docking it at random sites. It then tried 96 changes to the lowest. Another learned potential relaxed 144 more starts. DFT relaxed 5 of the proposed structures.", "known_errors": ["Against 9 binding energies of H, O and small molecules on Ru, Rh and Ir, derived from measurements, the mean absolute error was 0.33 eV (29% of the mean size) in rev-vdW-DF2, 0.49 (43%) in r²SCAN+rVV10, 0.33 (29%) in optB88-vdW and 0.29 (25%) in RPBE. In rev-vdW-DF2, all of them were too strong. RPBE's error is mostly that of NH₃ and two alkanes, which it binds too weakly or not at all. In rev-vdW-DF2, 7 differences between them of over 0.2 eV (0.61 on average) were 25% off, and 100% had the right sign. So rev-vdW-DF2 missed our pass mark (0.2 eV and 25%, with differences under 50% off and 85% right in sign). Trends between faces are barely tested. No measured case had a halogen, a precursor or a large ligand, or was on Mo or a compound.", "A random 75 early fragments were searched again, about three times as hard and from another seed. In rev-vdW-DF2 that found a state over 0.1 eV lower (3% of a mean formation energy) in 6 of them, by at most 0.8 eV. The larger ones among them had had about 50 to 65 starts on PET-MAD, where later ones have 112."], "first_starts_that_became_something_else_on_PET-MAD": {"CCCHCHCO* + H*": 4, "cyclo[C(O)CHCCHCH]*": 1, "CHCCHCCO* + H*": 1, "cyclo[C(O)CHCCCH]* + H*": 1}, "formation_energy_eV": {"reaction": "5 CH4(g) + H2O(g) → CHCCHCHCO* + 9.5 H2(g)", "rev-vdW-DF2": 4.09, "r²SCAN+rVV10": 4.61, "optB88-vdW": 4.19, "RPBE": 6.04, "range": "1.95 eV, 41% of their mean size (0.52 eV without RPBE)", "signs": "agree"}, "in_rev-vdW-DF2": {"bonded": "C to 2 Ir (×2); C to 1 Ir (×3)", "bonds_to_the_slab_Å": {"C1–Ir(s)": [2.1, 2.13], "C3–Ir(s)": [2.03, 2.15], "C4–Ir(s)": [2.17], "C6–Ir(s)": [2.2], "C8–Ir(s)": [2.04]}, "own_bonds_Å": {"C1–H2": 1.1, "C1–C3": 1.46, "C3–C4": 1.44, "C4–H5": 1.1, "C4–C6": 1.49, "C6–H7": 1.1, "C6–C8": 1.52, "C8–O9": 1.2}, "bader_charge_e": -0.56, "bader_charges_e": {"C1": -0.23, "H2": 0.08, "C3": -0.23, "C4": -0.07, "H5": 0.07, "C6": -0.09, "H7": 0.07, "C8": 0.87, "O9": -1.05}, "work_function_eV": {"clean": 5.81, "with_it": 5.5}, "d_band_centre_of_the_bonded_atoms_when_clean_eV": -2.02, "largest_move_of_a_slab_atom_Å": 0.13, "wavenumbers_cm-1": "61 151 222 265 344 394 403 450 474 506 584 606 650 730 814 866 928 973 1051 1075 1196 1211 1334 1681 2980 2987 3022", "poses_and_their_eV_above_it_on_the_structures_mesh": [["C to 2 Ir (×2); C to 1 Ir (×3)", 0.0], ["C to 2 Ir (×3); O to 2 Ir", 0.21], ["C to 2 Ir (×3); O to 2 Ir", 0.29]], "structure_Å": "C1 0.00 0.00 1.53; H2 0.50 0.02 2.51; C3 -1.46 -0.03 1.46; C4 -2.42 0.86 2.07; H5 -2.06 1.58 2.82; C6 -3.90 0.67 2.01; H7 -4.43 1.24 2.79; C8 -4.37 -0.78 1.99; O9 -4.65 -1.44 2.95; Ir(s) 0.76 -1.32 0.07; Ir(s) 0.75 1.37 0.08; Ir(s) -1.95 -1.40 0.05; Ir(s) -1.97 1.51 0.05; Ir(s) -4.66 1.38 0.08; Ir(s) -4.69 -1.34 0.05"}, "run_times": ["a search for a fragment's poses with the learned potential PET-MAD (89 atoms): 711 s on 16 vCPUs (Intel Xeon).", "relaxations with a learned potential, and not DFT (89 atoms): 26 s on one shared H100.", "rev-vdW-DF2 relaxation of a slab, 6 runs (80 to 89 atoms): 58 to 312 s each on 16 vCPUs (AMD EPYC, Intel Xeon).", "rev-vdW-DF2 single point on a slab, with a search for lower electronic states, 3 runs (80 to 89 atoms): 29 to 648 s each on 16 vCPUs (AMD EPYC).", "r²SCAN+rVV10 single point on a slab, with a search for lower electronic states, 2 runs (80 to 89 atoms): 193 to 262 s each on 16 vCPUs (AMD EPYC).", "optB88-vdW single point on a slab, with a search for lower electronic states, 2 runs (80 to 89 atoms): 49 to 65 s each on 16 vCPUs (AMD EPYC).", "RPBE single point on a slab, with a search for lower electronic states, 2 runs (80 to 89 atoms): 56 to 79 s each on 16 vCPUs (AMD EPYC).", "rev-vdW-DF2 force constants of an adsorbate by finite differences in the DFT code, 2 runs (89 atoms): 690 to 699 s each on 16 vCPUs (AMD EPYC, Intel Xeon)."]}